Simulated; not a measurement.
{"formula": "ScCo3Si2", "space_group": "C2/m", "property": "magnetic ground state among collinear orders", "method": {"name": "r²SCAN", "program": "dft", "known_error": "On metals of V to Ni other than oxides and halides in our tests, it told rightly whether a magnet has a net moment or is an antiferromagnet in 82 of 96, made strong magnets' net moments 14% too large on average, and gave moments to 13 of 22 that have no magnetic order. Its competing phases and elements may have used any of our builds. Put on one zero, their energies agreed within 0.13 meV per atom in nine of ten, but about one magnetic run in fifty ended in another state."}, "notes": ["The moments are spins alone, and a site's is that within a sphere whose radius is about 0.4 of its atom's shortest bond.", "A label such as Sc1 counts that element's sites, in the structure's order.", "The polarisation is averaged over about 0.1 eV.", "Moments that are too large can reverse the polarisation's sign, as they do in iron.", "r²SCAN puts the magnetic metals Cr, Fe and Co too low in energy beside many of their compounds, so one that has been made can seem unstable, most of all where that element is among its competing phases.", "In our tests r²SCAN made most magnetic metals' net moments too large, a few by over half. A weak moment can be several times too large, and even a large one may not be real."], "caution": "Some of these results are doubtful; see the notes after them.", "structure": {"cell": {"a": 14.831, "b": 3.697, "c": 8.867, "beta": 108.22}, "sites": [["Sc", "2a", 0, 0, 0], ["Sc", "4i", 0.1578, 0, 0.6983], ["Co", "2d", 0, 0.5, 0.5], ["Co", "4i", 0.0442, 0, 0.3338], ["Co", "4i", 0.2131, 0, 0.395], ["Co", "4i", 0.3201, 0, 0.0255], ["Co", "4i", 0.3786, 0, 0.807], ["Si", "4i", 0.2005, 0, 0.136], ["Si", "4i", 0.3613, 0, 0.5484], ["Si", "4i", 0.4641, 0, 0.2218]], "relaxed_in": "r²SCAN", "starting_structure": "a calculated one from the Alexandria database"}, "values": {"magnetic_order": "ferrimagnetic", "kind_of_order_is_decided_in_this_method": false, "net_moment_μB_per_formula_unit": 0.77, "magnetisation_T": 0.12, "site_moments_μB": {"Sc1": -0.06, "Co1": -0.62, "Co2": -0.2, "Co3": 0.08, "Co4": 0.97, "Co5": 0.88}, "spin_polarisation_at_fermi_level_percent": 17, "list_of_orders": [{"order": "the ground state's order (spins opposed in none of the Co1–Co2 pairs at 2.57 Å, all of the Co2–Co5 pairs at 2.68 Å, none of the Co1–Co1 pairs at 3.70 Å, all of the Co2–Co4 pairs at 4.03 Å and none of the Co5–Co5 pairs at 4.12 Å)", "energy_meV_per_magnetic_atom": 0}, {"order": "spins opposed in none of the Co1–Co2 pairs at 2.57 Å, all of the Co2–Co5 pairs at 2.68 Å, none of the Co1–Co1 pairs at 3.70 Å, none of the Co2–Co4 pairs at 4.03 Å and all of the Co5–Co5 pairs at 4.12 Å", "energy_meV_per_magnetic_atom": 0.1}, {"order": "spins opposed in half of the Co1–Co2 pairs at 2.57 Å, half of the Co2–Co5 pairs at 2.68 Å, none of the Co1–Co1 pairs at 3.70 Å, half of the Co2–Co4 pairs at 4.03 Å and none of the Co5–Co5 pairs at 4.12 Å (0.3 to 1.0 μB on Co)", "energy_meV_per_magnetic_atom": 3.4}]}, "ground_state": {"method": "r²SCAN", "program": "dft", "energy_above_hull_meV_per_atom": 52}, "notes_on_the_results": {"notes": ["By their coarse meshes of k-points, the list's energies can be several meV off.", "Another structure of this formula, one from OQMD in space group P6/mmm, lies 20 meV per atom below the crystal.", "The magnetic order is undecided, since the lowest states are too close to rank with confidence. One of them has opposed spins and no net moment, and the values are for another. Spins are parallel out to 2.71 Å, and opposed in all of the Co1–Co5 pairs at 3.70 Å and in none of the Co5–Co5 pairs at 4.12 Å. That leaves out the Co atoms with smaller moments.", "This is the lowest state found from 30 collinear starts. The list's distances and energies, per magnetic atom, are from rougher runs with fewer k-points, on the structure relaxed from parallel spins. Some spins of a parallel start turned over by themselves, so there is no relaxed parallel state to compare with. The list leaves out further states, from +3.6 up. The atoms that count as magnetic here are 5/9 of the Co."]}}